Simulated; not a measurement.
{"formula": "HfNiGa", "space_group": "P-62m", "property": "relaxed structure and formation energy", "method": {"name": "r²SCAN", "program": "dft", "known_error": "On alloys and other crystals with few anions or none in our tests, it missed measured formation enthalpies by 0.05 eV per atom and volumes by 1.5% on average. Its competing phases and elements may have used one too. Put on one zero, their energies agreed within 0.13 meV per atom in nine of ten, but about one magnetic run in fifty ended in another state."}, "notes": ["A learned potential took the relaxation's first steps, and DFT finished it. No distortion of lower symmetry was looked for, except any that an order of spins or orbitals brings, so the crystal may be unstable against one.", "The values with spin–orbit coupling rest on a further run, with no atom moved. All the others leave it out.", "The hull is built from a list of measured and predicted phases of these elements, in the same method. Most of those were relaxed by a learned potential and then loosely by DFT, which in a few left the potential's cell as it was.", "In our tests the cohesive energies of 22 transition metals missed by 0.4 eV per atom on average, and a compound carries its elements' errors in proportion.", "The states at the Fermi level are averaged over about 0.1 eV.", "A label such as Ni1 counts that element's sites, in the structure's order.", "The formation energy is relative to hcp Hf, ferromagnetic fcc Ni and α-Ga."], "values": {"formation_energy_eV_per_atom": -0.672, "energy_above_hull_meV_per_atom": 0, "cohesive_energy_eV_per_atom": 5.29, "band_gap_eV": 0.0, "states_at_fermi_level_per_eV_per_atom": 0.25, "unenhanced_sommerfeld_coefficient_mJ_per_K2_per_mol_of_atoms": 0.58, "density_g_per_cm3": 11.2, "volume_Å3_per_atom": 15.16, "magnetic_order": "none", "formation_energy_with_spin_orbit_eV_per_atom": -0.674, "band_gap_with_spin_orbit_eV": 0.0, "states_at_fermi_level_with_spin_orbit_per_eV_per_atom": 0.26, "dimensions_of_bonding": 3, "is_polar": false, "nearest_neighbours_Å": {"Ni–Ga": 2.45, "Hf–Ni": 2.68}, "neighbours": {"Hf": "5 Ni (4 at 2.68 and 1 at 2.74 Å), 6 Ga (2 at 2.86 and 4 at 2.94 Å) and 2 Hf at 3.39 Å", "Ni1": "6 Ga at 2.45 Å and 3 Hf at 2.74 Å", "Ni2": "3 Ga at 2.56 Å and 6 Hf at 2.68 Å", "Ga": "4 Ni (2 at 2.45 and 2 at 2.56 Å) and 6 Hf (2 at 2.86 and 4 at 2.94 Å)"}, "shortest_distances_of_other_pairs_Å": {"Ga–Ga": 3.08, "Ni–Ni": 3.39}, "lowest_mixture_of_other_formulas": [{"formula": "Ni2HfGa", "space_group": "P6_3/mmc", "share_of_atoms": 0.667, "formation_energy_eV_per_atom": -0.61, "structure_is_from": "Alexandria"}, {"formula": "HfGa", "space_group": "I4_1/amd", "share_of_atoms": 0.333, "formation_energy_eV_per_atom": -0.604, "structure_is_by_analogy": true}], "energy_above_that_mixture_meV_per_atom": -64}, "structure": {"cell": {"a": 6.822, "c": 3.386}, "sites": [["Hf", "3f", 0.4018, 0, 0], ["Ni", "1a", 0, 0, 0], ["Ni", "2d", "1/3", "2/3", 0.5], ["Ga", "3g", 0.7396, 0, 0.5]], "relaxed_in": "r²SCAN", "before_relaxation": {"source": "a calculated one from the Materials Project", "space_group": "P-62m", "cell": {"a": 6.813, "c": 3.379}, "sites": [["Hf", "3f", 0.4028, 0, 0], ["Ni", "1a", 0, 0, 0], ["Ni", "2d", "1/3", "2/3", 0.5], ["Ga", "3g", 0.7394, 0, 0.5]]}}, "notes_on_the_results": {"notes": ["The Ni₂HfGa in the mixture lies 56 meV per atom below a measured form, which is in space group Fm-3m (COD 1523077).", "The HfGa in the mixture lies 29 meV per atom below a measured form, which is in space group Pbcm (COD 1522450).", "Another structure of this formula, one built by analogy with a form of HfPdGa, in space group P-62c, lies 1 meV per atom below the crystal, which counts as a tie, and has nearly the same volume.", "The relaxed crystal is itself among the listed phases, one from the Materials Project, and the Materials Project or the COD lists a sample in its space group.", "No lower state came from starting with parallel spins."]}, "run_times": {"relaxation_and_ground_state": ["r²SCAN single point, 5 runs (9 atoms): from 13 s (275 k-points, light settings) to 29 s (960 k-points) on 4 vCPUs (AMD EPYC), summing to 99 s.", "r²SCAN relaxation (9 atoms, 396 k-points, 6 steps): 20 s on 4 vCPUs (AMD EPYC).", "r²SCAN single point with band energies (9 atoms, 432 k-points, bands at 158 k-points): 11 s on 16 vCPUs (AMD EPYC).", "r²SCAN single point with density of states (9 atoms, 225 k-points, 1,800-point k-mesh for the density of states): 23 s on 4 vCPUs (AMD EPYC).", "r²SCAN+SOC single point with density of states (9 atoms, 225 k-points, 1,800-point k-mesh for the density of states): 53 s on 16 vCPUs (AMD EPYC).", "Together these used 27 vCPU-minutes."]}}